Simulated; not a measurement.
{"formula": "Ni2Co3O8", "space_group": "C2/m", "property": "surface energy and work function", "of": {"face": "(1 1 0)", "termination": "O, with O at 0.22 Å and Ni at 0.54 Å beneath it as cut"}, "method": {"name": "r²SCAN on a slab", "program": "dft", "known_error": "In our r²SCAN tests on four faces of Fe and Ni, work functions were 0.25 to 1.0 eV too low, and Fe's mean surface energy matched measurement; other magnets' are untested."}, "notes": ["The slab was started in the crystal's magnetic order, and no other was tried at the face.", "The surface stress is rough: in our test on one face of a metal, it went from 0.8 to 1.9 N/m with the mesh and the thickness.", "The moments are sizes, for each element's outermost atoms, however deep those lie. Each is within a sphere whose radius is about 0.4 of its atom's shortest bond, so a change in that bond at the face changes the value by that alone.", "The cut breaks 7.9 Co–O (1.82 Å) and 7.9 Ni–O (1.94 Å) bonds per nm², for the two new faces together.", "In r²SCAN+U (U = 2.4 eV on Ni and 2.3 eV on Co) the crystal is a metal. Here it's relaxed and cut without the U, which our slabs keep only for closed shells, or for magnets with a clear gap. The slab's d or f electrons may still have settled in other orbitals than the crystal's, which isn't checked directly.", "The slab's atoms weren't shaken in DFT, so any distortion that orders the orbitals at the face may have been missed. In our tests with a U on six faces whose ions have a choice of orbitals, shaking lowered two surface energies, by 12 and 23%.", "The slab is bare and stoichiometric. A learned potential (PET-OMat) chose its cut and starting positions, from which r²SCAN relaxed it. A reconstruction may have been missed, and no other thickness was tried.", "The remaining notes are on the crystal's structure and ground state.", "Without a U, r²SCAN can turn an insulating oxide or halide with moments into a metal.", "r²SCAN can give a metal moments that are too large, or that the real one lacks, and can choose the wrong order."], "values": {"surface_energy_J_per_m2": 1.39, "work_function_eV": 6.14, "tensile_surface_stress_averaged_over_directions_N_per_m": 0.8, "outer_atoms_move_out_from_slab_middle_A": {"O": 0.04}, "moment_within_spheres_of_topmost_atoms_μB": {"O": 0.4, "Ni": 1.42, "Co": 0.54}, "their_moment_within_spheres_in_the_crystal_μB": {"O": 0.37, "Ni": 1.41, "Co": 0.57}}, "structure": {"cell": {"a": 9.077, "b": 5.565, "c": 4.782, "beta": 96.79}, "sites": [["Ni", "4i", 0.2858, 0, 0.9425], ["Co", "2a", 0, 0, 0], ["Co", "4h", 0, 0.2523, 0.5], ["O", "4i", 0.1052, 0, 0.3551], ["O", "4i", 0.3993, 0, 0.6381], ["O", "8j", 0.1227, 0.2293, 0.8478]], "relaxed_in": "r²SCAN", "starting_structure": "a calculated one from the Alexandria database", "slab": {"atoms": 78, "thickness_A": 14.2, "surface_cell": {"a": 6.79, "b": 7.51, "gamma": 96.2}}}, "ground_state": {"method": "r²SCAN", "program": "dft", "energy_above_hull_meV_per_atom": 27, "magnetic_order": "antiferromagnetic"}, "run_times": {"this_property": ["The learned potential PET-OMat, first guess at the structure, which DFT may not use (26 atoms): 11 s on 4 vCPUs (Intel Xeon).", "The learned potential PET-OMat, screening and relaxations of candidate slabs, 4 runs: from 2.0 min (at most 96 atoms, 1 face) to 6.0 min (at most 134 atoms, 7 faces) on 16 vCPUs (AMD EPYC), summing to 14 min.", "r²SCAN relaxation in a fixed cell, 3 runs (78 atoms, spin-polarised, cell with vacuum): from 3.1 min (28 k-points, 6 steps) to 7.9 min (28 k-points, 7 steps) on 16 vCPUs (AMD EPYC), summing to 16 min.", "r²SCAN single point, 6 runs (spin-polarised): from 2.9 min (26 atoms, 840 k-points) to 6.1 min (78 atoms, 64 k-points, cell with vacuum) on 16 vCPUs (AMD EPYC), summing to 24 min.", "Together these used 14 vCPU-hours.", "These runs were for 3 cuts of its faces together."]}}